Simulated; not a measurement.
{"formula": "Zn3BeTe4", "space_group": "P-43m", "property": "surface energy and band edges", "of": {"face": "(1 0 0)", "termination": "half a plane of Zn, with 2 Te at 1.56 Å beneath it as cut"}, "method": {"name": "r²SCAN+rVV10 on a slab, with HSE06 for the band edges that are marked so", "program": "dft", "known_error": "In our tests on ten faces, ionisation energies were on average 0.4 eV off in HSE06 and 0.8 in r²SCAN, and up to 1.1 and 1.7 too low (MgO), and seven faces' affinities 0.3 and 0.4 eV off on average, and up to 0.9 and 1.2; the surface energy is untested."}, "notes": ["The band edges are the crystal's own, and leave out the face's states in the gap.", "The cut leaves half of one plane on each side, and a face that ends in a whole plane can have very different values.", "The cut breaks 11.2 Zn–Te (2.63 Å) bonds per nm², for the two new faces together.", "The slab is bare and stoichiometric. A learned potential (PET-OMat) chose its cut and starting positions, from which r²SCAN+rVV10 relaxed it, with its middle held. A reconstruction may have been missed.", "The remaining notes are on the crystal's structure and ground state.", "The gap in r²SCAN+rVV10 is typically 20 to 30% too narrow, by our tests.", "With spin–orbit coupling a gap in r²SCAN+rVV10 is usually too narrow, so it needn't be nearer the real one than the gap without."], "caution": "Some of these results are doubtful; see the notes after them.", "structure": {"cell": {"a": 5.972}, "sites": [["Zn", "3c", 0, 0.5, 0.5], ["Be", "1a", 0, 0, 0], ["Te", "4e", 0.2393, 0.2393, 0.2393]], "relaxed_in": "r²SCAN+rVV10", "starting_structure": "a calculated one, made by putting other elements into a structure from the Materials Project or the Crystallography Open Database and relaxing it with the learned potential PET-OMat", "slab": {"atoms": 32, "thickness_A": 23.9, "surface_cell": {"a": 5.97, "b": 5.97, "gamma": 90.0}}}, "values": {"surface_energy_J_per_m2": 0.63, "ionisation_energy_eV": 5.13, "electron_affinity_eV": 2.84, "ionisation_energy_hse06_eV": 5.34, "electron_affinity_hse06_eV": 2.56, "gap_at_face_eV": 1.99, "empty_surface_states_below_conduction_bottom_eV": 0.3, "tensile_surface_stress_averaged_over_directions_N_per_m": -0.2, "outer_atoms_move_out_from_slab_middle_A": {"Zn": -1.31}}, "ground_state": {"method": "r²SCAN+rVV10", "program": "dft", "energy_above_hull_meV_per_atom": 12, "magnetic_order": "none"}, "notes_on_the_results": {"notes": ["Relaxing moves Zn atoms by up to 1.3 Å, so the values are of a face that has rearranged, and may no longer end as it was cut.", "The values leave out spin–orbit coupling, which takes the crystal's gap from 2.29 to 2.01 eV, and can move both band edges."]}, "run_times": {"this_property": ["The learned potential PET-OMat, first guess at the structure, which DFT may not use (8 atoms): 7 s on 4 vCPUs (AMD EPYC).", "The learned potential PET-OMat, screening and relaxations of candidate slabs, 3 runs (at most 128 atoms): from 32 s (1 face) to 2.8 min (9 faces) on 16 vCPUs (Intel Xeon), summing to 4.0 min.", "r²SCAN+rVV10 single point, 8 runs (cell with vacuum): from 13 s (32 atoms, 3 k-points) to 52 s (48 atoms, 8 k-points) on 16 vCPUs (AMD EPYC), summing to 3.7 min.", "r²SCAN+rVV10 single point, 6 runs: from 9 s (8 atoms, 80 k-points) to 34 s (24 atoms, 16 k-points, cell with vacuum) on 4 vCPUs (AMD EPYC), summing to 2.0 min.", "r²SCAN+rVV10 relaxation in a fixed cell, 6 runs (cell with vacuum): from 13 s (32 atoms, 9 k-points, 2 steps) to 60 s (48 atoms, 6 k-points, 5 steps) on 16 vCPUs (AMD EPYC), summing to 3.3 min.", "r²SCAN+rVV10 single point with band energies, 3 runs (cell with vacuum): from 35 s (32 atoms, 16 k-points, bands at 20 k-points) to 1.9 min (48 atoms, 8 k-points, bands at 22 k-points) on 16 vCPUs (AMD EPYC), summing to 3.7 min.", "r²SCAN+rVV10 single point with band energies, 2 runs (8 atoms, bands at 1 k-point): 7 s (54 k-points) and 7 s (32 k-points) on 4 vCPUs (AMD EPYC).", "HSE06 single point (8 atoms, 54 k-points): 11 s on 16 vCPUs (Intel Xeon).", "HSE06 single point, 3 runs (cell with vacuum): from 4.2 min (24 atoms, 9 k-points) to 8.2 min (24 atoms, 6 k-points) on 16 vCPUs (AMD EPYC), summing to 18 min.", "Together these used 9.0 vCPU-hours.", "These runs were for 3 cuts of its faces together."]}}